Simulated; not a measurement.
{"formula": "LaLuO3", "space_group": "R-3c", "property": "band gap", "method": {"name": "HSE06, without phonons or spin–orbit coupling, but for the values that name the coupling", "program": "dft"}, "notes": ["The change that spin–orbit coupling makes to the gap is from HSE06 made self-consistent with it."], "caution": "The crystal's structure or ground state is in some doubt; see the notes after the results.", "values": {"band_gap_eV": 5.65, "gap_type": "direct", "valence_top_at": "Γ", "conduction_bottom_at": "Γ", "least_direct_gap_eV": 5.65, "band_gap_with_spin_orbit_eV": 5.61, "least_direct_gap_with_spin_orbit_eV": 5.61}, "measured": ["Measured on LaLuO3 (Pnma): optical gap 5.6 eV (at an unstated temperature, on a single crystal).", "Measured on LaLuO3 (perovskite, Pnma): optical gap 5.6 eV."], "structure": {"cell": {"a": 5.962, "c": 14.367}, "sites": [["La", "6a", 0, 0, 0.25], ["Lu", "6b", 0, 0, 0], ["O", "18e", 0.3905, 0, 0.25]], "relaxed_in": "r²SCAN", "starting_structure": "a calculated one from the Open Quantum Materials Database"}, "ground_state": {"method": "r²SCAN", "program": "dft", "energy_above_hull_meV_per_atom": 45, "band_gap_eV": 4.35, "magnetic_order": "none"}, "notes_on_the_results": {"notes": ["The remaining notes are on the crystal's structure and ground state.", "The crystal lies 45 meV per atom above another structure of this formula, one from the Materials Project in space group Pnma."], "on_the_method": {"known_error": "In our tests on crystals other than halides to which it gave 4 to 6 eV, HSE06 missed 14 measured band gaps by 0.4 eV on average, nearly always too narrow, and 28 edges of absorption by as much, either way."}}, "run_times": {"this_property": ["HSE06 single point with band energies (10 atoms, 50 k-points, bands at 3 k-points): 11 s on 16 vCPUs (AMD EPYC).", "r²SCAN+SOC single point with band energies (10 atoms, 50 k-points, with a search for the band edges over many further k-points): 8 s on 16 vCPUs (AMD EPYC).", "HSE06+SOC single point with band energies (10 atoms, 50 k-points, bands at 1 k-point): 96 s on 16 vCPUs (AMD EPYC).", "Together these used 31 vCPU-minutes."]}}